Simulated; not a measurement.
{"formula": "VGe2", "space_group": "P6_222", "property": "surface energy and work function", "of": {"face": "(1 1 -2 1)", "termination": "VGe2, with VGe2 at 0.37 Å and VGe2 at 0.75 Å beneath it as cut"}, "method": {"name": "r²SCAN on a slab", "program": "dft"}, "notes": ["The cut breaks 27.6 V–Ge (2.59 to 2.76 Å), 13.8 Ge–Ge (2.59 to 2.76 Å) and 6.9 V–V (3.24 Å) bonds per nm², for the two new faces together.", "The slab is bare and stoichiometric. A learned potential (PET-OMat) chose its cut and starting positions, from which r²SCAN relaxed it."], "caution": "Some of these results are doubtful; see the notes after them.", "values": {"surface_energy_J_per_m2": null, "work_function_eV": null}, "structure": {"cell": {"a": 4.775, "c": 6.582}, "sites": [["V", "3c", 0.5, 0, 0], ["Ge", "6i", 0.1662, 0.3324, 0]], "relaxed_in": "r²SCAN", "starting_structure": "a calculated one from the Materials Project", "slab": {"atoms": 45, "thickness_A": 11.2, "surface_cell": {"a": 8.13, "b": 8.13, "gamma": 61.1}}}, "ground_state": {"method": "r²SCAN", "program": "dft", "energy_above_hull_meV_per_atom": 95, "magnetic_order": "ferromagnetic"}, "notes_on_the_results": {"notes": ["The slab, or the cell that it's set against, may not have kept the crystal's state of spins and orbitals. So its figures are unreliable, and none is given as a value.", "The remaining notes are on the crystal's structure and ground state.", "Learned potentials relaxed some other structures of this formula and put them higher, and DFT didn't calculate them, so one may still be lower.", "DFT often gives a metal weak moments that the real one lacks, so this one's may not be real."], "on_the_method": {"known_error": "None applies, since it gives no value."}}, "run_times": {"this_property": ["The learned potential PET-OMat, first guess at the structure, which DFT may not use (9 atoms): 9 s on 4 vCPUs (AMD EPYC).", "The learned potential PET-OMat, screening and relaxations of candidate slabs, 3 runs (at most 96 atoms): from 31 s (1 face) to 2.2 min (14 faces) on 16 vCPUs, summing to 3.4 min.", "r²SCAN relaxation in a fixed cell, with its SCF unconverged, 3 runs (spin-polarised, cell with vacuum): from 33 min (45 atoms, 25 k-points) to 60 min (54 atoms, 24 k-points) on 16 vCPUs, summing to 2.2 h.", "r²SCAN relaxation in a fixed cell, 3 runs (spin-polarised, cell with vacuum): from 91 min (45 atoms, 25 k-points, 5 steps) to 3.5 h (54 atoms, 24 k-points, 5 steps) on 32 vCPUs, summing to 7.7 h.", "r²SCAN relaxation in a fixed cell, 2 runs (spin-polarised, cell with vacuum): 2.2 min (18 atoms, 64 k-points, 3 steps) and 17 min (27 atoms, 48 k-points, 4 steps) on 16 vCPUs.", "r²SCAN single point, 9 runs (spin-polarised): from 60 s (9 atoms, 1,440 k-points) to 1.9 h (54 atoms, 60 k-points, cell with vacuum) on 16 vCPUs, summing to 3.0 h.", "r²SCAN single point (54 atoms, 54 k-points, spin-polarised, cell with vacuum): 25 min on 32 vCPUs (AMD EPYC).", "Together these used 350 vCPU-hours.", "These runs were for 5 cuts of its faces together."]}}